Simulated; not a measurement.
{"formula": "Cs2GeCl6", "space_group": "Fm-3m", "property": "lattice thermal conductivity", "of": {"temperature_K": 300}, "method": {"name": "the phonons' Boltzmann equation with three-phonon, four-phonon and isotope scattering, and wave-like tunnelling between branches, on forces from r²SCAN+rVV10", "program": "The DFT code, phono3py 4.13 and FourPhonon 1.3, with our own scripts for the force constants", "known_error": "In our test of r²SCAN near 300 K on 7 crystals with such strongly damped phonons, it was typically a factor of 1.4 from the measured value, and mostly too low."}, "notes": ["The conductivity is a mean over directions, for the perfect lattice as it is at 0 K, whether or not that survives to this temperature.", "The force constants were fitted to the forces in 56 randomly displaced supercells, with Born charges found by perturbation theory with r²SCAN.", "The strongest bonds set the cubic forces' share, which says little of a loosely held atom.", "The carriers' medians are weighted by the heat that each mode carries, and that of the free path needn't be the product of the other two. These medians follow whichever modes still carry the heat, so more scattering can raise them.", "Branches are counted from the lowest at each wavevector.", "The phonons' mesh has 1,331 wavevectors, and a listed mode's share of the heat is that of all its equivalent wavevectors together. The modes nearest Γ also stand for the longer waves that the mesh misses, so their shares, and those of the lowest frequencies, depend on the mesh.", "Tunnelling between branches is in the conductivity, and is left out of the shares of the heat and of the medians.", "The grains' walls are taken to scatter every phonon.", "Wavevectors q are in the reciprocal axes of the conventional cell.", "The remaining notes are on the crystal's structure and ground state.", "The gap of a halide in r²SCAN+rVV10 is typically 25 to 35% too narrow, by our tests."], "caution": "Some of these results are doubtful; see the notes after them.", "values": {"conductivity_W_per_m_K": 1.0, "isotopically_pure_conductivity_W_per_m_K": 1.0, "conductivity_in_100_nm_grains_W_per_m_K": 0.84, "frequency_below_which_heat_is_carried_in_100_nm_grains_cm-1": {"50%": 37, "90%": 78}, "percent_of_heat_by_the_lowest_three_branches_in_100_nm_grains": 80, "lattice_thermal_diffusivity_mm2_per_s": 0.75, "isochoric_heat_capacity_MJ_per_m3_K": 1.35, "heat_carriers": {"median_free_path_nm": 12, "median_speed_km_per_s": 1.5, "median_lifetime_ps": 7.1, "percent_of_heat_capacity_that_carries_half_the_heat": 1.9}, "frequency_below_which_heat_is_carried_cm-1": {"50%": 33, "90%": 69}, "percent_of_heat_by_frequency_cm-1": {"0 to 25": 36, "25 to 50": 45, "50 to 75": 10, "75 to 100": 3, "100 to 125": 0, "125 to 150": 0, "150 to 175": 0, "175 to 200": 0, "200 to 225": 2, "over 225": 4}, "percent_of_heat_by_branch": {"1": 26, "2": 28, "3": 30, "4": 1, "5": 1, "6": 5, "7 to 27": 10}, "modes_that_carry_the_most_heat": [{"branch": 3, "at": "q = (1/11, 1/11, 1/11)", "equivalent_wavevectors": 8, "frequency_cm-1": 15, "speed_km_per_s": 2.9, "lifetime_ps": 35, "percent_of_heat": 5.3}, {"branch": 3, "at": "q = (2/11, 0, 0)", "equivalent_wavevectors": 6, "frequency_cm-1": 15, "speed_km_per_s": 2.5, "lifetime_ps": 55, "percent_of_heat": 4.7}, {"branch": 3, "at": "q = (3/11, 1/11, 1/11)", "equivalent_wavevectors": 24, "frequency_cm-1": 27, "speed_km_per_s": 2.6, "lifetime_ps": 9.8, "percent_of_heat": 2.7}, {"branch": 1, "at": "q = (2/11, 2/11, 0)", "equivalent_wavevectors": 12, "frequency_cm-1": 11, "speed_km_per_s": 1.3, "lifetime_ps": 62, "percent_of_heat": 2.2}, {"branch": 1, "at": "q = (3/11, 1/11, 1/11)", "equivalent_wavevectors": 24, "frequency_cm-1": 15, "speed_km_per_s": 1.7, "lifetime_ps": 20, "percent_of_heat": 2.2}, {"branch": 1, "at": "q = (1/11, 1/11, 1/11)", "equivalent_wavevectors": 8, "frequency_cm-1": 7, "speed_km_per_s": 1.4, "lifetime_ps": 56, "percent_of_heat": 2.1}, {"branch": 2, "at": "q = (1/11, 1/11, 1/11)", "equivalent_wavevectors": 8, "frequency_cm-1": 7, "speed_km_per_s": 1.4, "lifetime_ps": 56, "percent_of_heat": 2.1}, {"branch": 3, "at": "q = (5/11, 3/11, 1/11)", "equivalent_wavevectors": 48, "frequency_cm-1": 45, "speed_km_per_s": 2.0, "lifetime_ps": 6.9, "percent_of_heat": 2.1}], "heat_capacity_weighted_anharmonic_linewidth_percent_of_frequency": 4.4, "cubic_forces_at_classical_thermal_displacements_percent_of_harmonic": 21, "four_phonon_percent_of_heat_carrying_phonons_scattering": 15, "tunnelling_percent_of_conductivity": 10}, "structure": {"cell": {"a": 10.147}, "sites": [["Cs", "8c", 0.25, 0.25, 0.25], ["Ge", "4a", 0, 0, 0], ["Cl", "24e", 0.2281, 0, 0]], "relaxed_in": "r²SCAN+rVV10", "starting_structure": "a measured one from the Crystallography Open Database"}, "ground_state": {"method": "r²SCAN+rVV10", "program": "dft", "energy_above_hull_meV_per_atom": 0, "magnetic_order": "none"}, "notes_on_the_results": {"notes": ["The conductivity would be 20% higher without four-phonon scattering, and 2% lower in the relaxation-time approximation.", "Our own correction for the longest sound waves, which phono3py's mesh samples poorly, gives 8% of the conductivity.", "Tunnelling isn't calculated again for the mean values without four-phonon scattering, with one isotope of each element and in grains, but is held at 0.10 W/(m K).", "By the fitted force constants, the lowest optical mode at Γ is 59 cm⁻¹, with 98% of its kinetic energy on Cs; and the lowest mode of the waves that double the cell, at L, is 32 cm⁻¹, moving the atoms mostly across the wavevector, with 48% of its kinetic energy on Cs, 37% on Cl and 15% on Ge. Under 40 cm⁻¹ the fit can be off by tens of cm⁻¹, and can hide a weak instability.", "At 300 K its phonons are strongly damped. Heat then also shifts their frequencies, which is left out, and can change the value by a third or more.", "A separate calculation of its harmonic spectrum, by frozen waves, found no imaginary mode at its own wavevectors."]}, "run_times": {"this_property": ["Drawing of randomly displaced supercells: 1 s on 4 vCPUs (Intel Xeon).", "r²SCAN+rVV10 single point, 40 runs: from 9 s (36 atoms, 2 k-points) to 25 s (36 atoms, 4 k-points) on 4 vCPUs (AMD EPYC), summing to 9.4 min.", "r²SCAN+rVV10 single point, 20 runs: from 7 s (27 atoms, 9 k-points) to 14 s (45 atoms, 2×2×2 k-mesh) on 16 vCPUs (AMD EPYC), summing to 3.1 min.", "r²SCAN DFPT permittivity and Born charges with their ground state (9 atoms, 4×4×4 k-mesh, further k-points of its own for the field's response): 16 s on 4 vCPUs (AMD EPYC).", "phono3py and FourPhonon, phonon Boltzmann transport with three-phonon scattering and randomly sampled four-phonon processes, after a fit of force constants to given forces (9 atoms, 1,331 three-phonon q-points): 75 s on 16 vCPUs (AMD EPYC).", "Together these used 1.8 vCPU-hours."]}}